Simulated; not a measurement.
{"subject": "A step of wet etching: the Ga–N bond of GaF₂(H₂O)–NHGa(OH)₂(H₂O), attacked in water by OH⁻, with 3 further water molecules", "context": "The cluster is a free molecule that stands for one site of GaN, with no lattice to hold it. A metal starts with at most four neighbours here, fewer than it has in many solids, and so may react far more easily than its film. Its levels include its uptake of water, which is taken to be fast, so they aren't like for like with a nonmetal's. It can take up only the case's own few waters, which it shares with any second metal, so it may still have too few. The etchant is met in TMAH, KOH and ammonia baths. Clusters and etchants are crossed systematically, so this needn't be a workable etch, and one step's rate isn't a film's etch rate.", "cluster_smiles": "[OH][Ga]([OH])(<-[OH2])[NH:2][Ga:1](<-[OH2])([F])[F]", "etchant_smiles": "[OH-:3]", "numbered_atoms": "1 is the centre, 2 leaves it, and 3 or an atom like it attacks. Protons on N, O, S and halogens are free to move, so the names are of the starting forms.", "total_charge": -1, "method": {"search": "A learned potential (OrbMol-v2), with a correction for the solvent that we fitted to DFT, searched at random for the complexes, intermediates and saddles, with protons passing directly or by way of the other molecules. It kept only paths on which the named etchant breaks the named bond, though a water may bind the centre too, and which leave the cluster's other bonds whole. So an attack by another of the molecules, on another bond or on a capping group may be faster. It also left out structures with a further bridge to a metal, which can be much lower. Most of that search ran on a quicker network that we taught to copy the potential, which then refined the lowest. A second search tried more of the waters on each metal, and other ways of sharing them and their protons, at the minima and saddles of the likelier paths, and a third did so again at those that then seemed to decide the barrier. DFT converged those that seemed clearly lower, and ωB97M-V chose among them. B3LYP-D4 binds each of a metal's ligands about 10 kJ/mol more weakly than ωB97M-V. That, and its liking for H₃O⁺, were then allowed for in choosing those forms, the paths and the side wells. All structures are closed shells, so no path by way of radicals, or of the solid's own electrons and holes, was searched.", "structures_and_vibrations": "B3LYP-D4 in PySCF, in a C-PCM continuum of water with SMD's radii (but at least 2 Å for metals), then converged the lowest candidates, followed each saddle downhill to both its ends by relaxations in short steps, and gave the vibrations, by differences of its forces. Its basis is def2-SVP on H to F, and def2-TZVP on heavier atoms without the main groups' f functions, with diffuse functions on N, chalcogens and halogens. Every structure, vibration and energy here is from DFT or beyond. ", "energies": "Final energies are single points by PySCF, in the def2-TZVPD basis with density fitting, in SMD's continuum of water at 25 °C, with SMD18's radii for Br and I and at least 2 Å for each metal. Elements past Kr have def2's scalar-relativistic core potentials, and there is no other relativity, no spin–orbit coupling and no counterpoise correction. The second continuum is C-PCM, with 1.2 times the van der Waals radii (1.32 Å for H, and at least 2.4 Å for metals) and no surface tensions. The values in a vacuum are on the same structures. There most ions with two or more negative charges don't bind their last electrons, which only the basis holds in. CCSD(T) is a composite estimate of its basis limit in a vacuum, with ωB97M-V's solvation energy added: Hartree–Fock in quadruple zeta, MP2's correlation extrapolated from triple and quadruple zeta (both by PySCF), and Psi4's DLPNO-CCSD(T) less its local MP2 in triple zeta, with its normal cut-offs, but for a tight one on pairs and looser ones on triples. The bases are jun-cc-pV(n+d)Z for H, B to F and Al to Cl, cc-pwCVnZ for the d block, and aug-cc-pwCVnZ less its highest diffuse shell for the heavier p block, with core potentials from Cu on. The d block's outer cores and the heavier p block's d shells are correlated, and other cores are frozen. On 14 small reactions of ours, the local approximation was 0.014 eV (0.6% of their mean size) from canonical CCSD(T) on average, and at most 0.04 eV (3%), and bound every complex a little too weakly.", "charges_and_bond_orders": "Charges, Wiberg's bond orders (both in intrinsic atomic orbitals) and frontier levels are ωB97M-V's in SMD. Atoms are numbered by their lines in that point's own structure, and angles are in degrees.", "free_energies": "A free energy adds to each method's energy the zero-point and thermal terms of a rigid rotor and harmonic oscillator, with Grimme's free-rotor entropy for soft modes, at 1 mol/L. Each state is the lowest arrangement that was found for it, with no symmetry number or entropy of conformers, so values are for one bond. Changes of conformer and of hydrogen bonds, the moves of protons away from an intermediate's centre or within the reactants' and products' complexes, and a metal's uptake of water are all taken to be fast.", "barriers_and_rates": "The barrier is the largest rise in free energy along the path, from the separate reactants, their complex, or any intermediate that is reached before that rise's top. B3LYP-D4, with estimated thermal terms, judges which minima off the path are so reached. But where such a minimum seemed deep enough to raise the barrier, and its way in lay within about 30 kJ/mol of that top, ωB97M-V at 25 °C settles it for all methods. Every method's barrier is along the path that is lowest by ωB97M-V, which needn't be its own lowest. Rates are Eyring's, with no tunnelling or recrossing. The continuum is that of pure water at 25 °C at every temperature, which is a rough stand-in for a hot or concentrated bath, and its own entropy is counted in the energy. Bringing molecules together costs a gas's entropy here, so a barrier from the separate reactants probably grows too fast with temperature, by roughly 15 kJ/mol in 100 K, and these rates give no reliable activation energy."}, "known_errors": "These calculations missed their check against measurements, in every method. On 31 measured rates of molecules in water, ωB97M-V's barriers are 13 kJ/mol (17%) off on average, which is over a hundredfold in rate. It orders 49 of 53 clearly different pairs of molecules' rates rightly, but its differences are about as far off as the measured ones are large. Against 19 etch rates of Si, Ge and their compounds, each taken as one site's barrier, it's 27 kJ/mol (30%) off, and orders only 16 of 21 clear pairs rightly, so it doesn't predict selectivities. Its 22 activation energies are 30 kJ/mol (51%) too low on average. No molecule tested an oxidation, fluoride's attack on Si, or any bond of Si or Ge but Si–O, and nothing tested HfO₂, ZrO₂, a low-k film or any III–V compound but AlN. For metals, ωB97M-V's barriers are 15 kJ/mol (29%) too low on average for eight exchanges on dissolved Al and Ga. Against nine etch rates of metals' oxides they are 44 (54%) too low, and order only 8 of 14 clear pairs rightly. Water's own path also runs in such a bath, so a barrier above water's doesn't mean that this etchant slows the step. In our own tests, three new searches in place of the one, with an earlier and less thorough way of following them up, moved 102 barriers by 4 kJ/mol (6%) on average, 13 of them by over 10, and by at most 26. Converging and vibrating the structures again in a triple-zeta basis on every atom moved 21 smaller cases' barriers by 1.2 kJ/mol (1.4%) on average, and by at most 4. The forces leave out the grid's response. Adding it, on a finer grid, moved 34 structures' free energies by 0.3 kJ/mol on average (0.4% of a typical barrier), and by at most 3.", "separate_reactants": {"about": "The zero of every level is the cluster alone at 1 mol/L, and the etchant together with its waters at 1 mol/L, each in the continuum. The cluster's form has NH₂(Ga)(Ga) and OH(Ga) in place of the named form's NH(Ga)(Ga) and OH₂(Ga), since none was found that is clearly lower by ωB97M-V. Its metal has taken up no more water there, so the other levels include any that it then binds.", "cluster": {"centre": "Ga6", "centre's_charge": 1.48, "centre's_neighbours": [{"atoms": "Ga6–N5", "group": "NH₂(Ga), which leaves", "length_ang": 1.954, "bond_order": 0.55, "charge": -0.96, "hydrogen_bonds_accepted": 0}, {"atoms": "Ga6–O7", "group": "OH", "length_ang": 1.853, "bond_order": 0.62, "charge": -0.86, "hydrogen_bonds_accepted": 1, "angle_from_the_leaving_atom": 107}, {"atoms": "Ga6–F8", "group": "F", "length_ang": 1.814, "bond_order": 0.58, "charge": -0.63, "hydrogen_bonds_accepted": 0, "angle_from_the_leaving_atom": 110}, {"atoms": "Ga6–F9", "group": "F", "length_ang": 1.816, "bond_order": 0.58, "charge": -0.63, "hydrogen_bonds_accepted": 0, "angle_from_the_leaving_atom": 110}], "highest_filled_eV": -11.014, "lowest_empty_eV": 0.286}, "etchant_with_its_waters": {"molecules": "OH⁻ + 3 H₂O", "highest_filled_eV": -9.85}}, "mechanism": "hydrolysis, in which the metal's uptake of water isn't counted as a step of its own", "lowest_path_found": [{"point": "the reactants' complex", "molecules": "Ga₂H₈NO₅F₂⁻ + 3 H₂O", "free_energy_at_25_C_kJ_per_mol": {"ωB97M-V": -59.2, "PBE0-D3(BJ)": -51.6, "r²SCAN-D4": -64.6, "LC-ωPBE-D3(BJ)": -47.9, "ωB97M-V in C-PCM": -74.7}, "energy_without_thermal_terms_by_ωB97M-V_kJ_per_mol": -147.3, "centre": "Ga6", "centre's_charge": 1.37, "centre's_neighbours": [{"atoms": "Ga6–N5", "group": "NH₂(Ga), which leaves", "length_ang": 1.968, "bond_order": 0.52, "charge": -0.95, "hydrogen_bonds_accepted": 0}, {"atoms": "Ga6–O7", "group": "OH", "length_ang": 1.868, "bond_order": 0.62, "charge": -0.88, "hydrogen_bonds_accepted": 1, "angle_from_the_leaving_atom": 127}, {"atoms": "Ga6–F8", "group": "F", "length_ang": 1.844, "bond_order": 0.55, "charge": -0.65, "hydrogen_bonds_accepted": 0, "angle_from_the_leaving_atom": 116}, {"atoms": "Ga6–F9", "group": "F", "length_ang": 1.923, "bond_order": 0.44, "charge": -0.65, "hydrogen_bonds_accepted": 1, "angle_from_the_leaving_atom": 92}, {"atoms": "Ga6–O12", "group": "OH₂", "length_ang": 2.127, "bond_order": 0.32, "charge": -0.72, "hydrogen_bonds_accepted": 0, "angle_from_the_leaving_atom": 87}]}, {"point": "saddle 1", "what": "Between the two ends of its descents, Ga6–N5 breaks.", "unstable_mode_per_cm": "149i", "that_mode_mostly_changes": ["N5–Ga6"], "free_energy_at_25_C_kJ_per_mol": {"ωB97M-V": -6.7, "PBE0-D3(BJ)": -1.9, "r²SCAN-D4": -11.0, "LC-ωPBE-D3(BJ)": 5.2, "ωB97M-V in C-PCM": -30.2}, "energy_without_thermal_terms_by_ωB97M-V_kJ_per_mol": -89.0, "centre": "Ga6", "centre's_charge": 1.41, "centre's_neighbours": [{"atoms": "Ga6–N5", "group": "NH₂(Ga), which leaves", "length_ang": 2.946, "bond_order": 0.11, "charge": -0.99, "hydrogen_bonds_accepted": 1}, {"atoms": "Ga6–O7", "group": "OH", "length_ang": 1.845, "bond_order": 0.65, "charge": -0.9, "hydrogen_bonds_accepted": 1, "angle_from_the_leaving_atom": 72}, {"atoms": "Ga6–F8", "group": "F", "length_ang": 1.846, "bond_order": 0.54, "charge": -0.66, "hydrogen_bonds_accepted": 0, "angle_from_the_leaving_atom": 175}, {"atoms": "Ga6–F9", "group": "F", "length_ang": 1.829, "bond_order": 0.56, "charge": -0.65, "hydrogen_bonds_accepted": 0, "angle_from_the_leaving_atom": 80}, {"atoms": "Ga6–O10", "group": "OH", "length_ang": 1.867, "bond_order": 0.58, "charge": -0.85, "hydrogen_bonds_accepted": 2, "angle_from_the_leaving_atom": 80}]}, {"point": "the products' complex", "molecules": "GaH₆NO₃ + GaH₂O₂F₂⁻ + 3 H₂O", "free_energy_at_25_C_kJ_per_mol": {"ωB97M-V": -70.2, "PBE0-D3(BJ)": -67.1, "r²SCAN-D4": -73.4, "LC-ωPBE-D3(BJ)": -62.8, "ωB97M-V in C-PCM": -82.6}, "energy_without_thermal_terms_by_ωB97M-V_kJ_per_mol": -151.1, "centre": "Ga6", "centre's_charge": 1.43, "centre's_neighbours": [{"atoms": "Ga6–N5", "group": "NH₃(Ga), which leaves", "length_ang": 3.798, "bond_order": 0, "charge": -0.79, "hydrogen_bonds_accepted": 0}, {"atoms": "Ga6–O7", "group": "OH", "length_ang": 1.85, "bond_order": 0.62, "charge": -0.88, "hydrogen_bonds_accepted": 2}, {"atoms": "Ga6–F8", "group": "F", "length_ang": 1.825, "bond_order": 0.57, "charge": -0.64, "hydrogen_bonds_accepted": 0}, {"atoms": "Ga6–F9", "group": "F", "length_ang": 1.845, "bond_order": 0.53, "charge": -0.62, "hydrogen_bonds_accepted": 1}, {"atoms": "Ga6–O11", "group": "OH", "length_ang": 1.828, "bond_order": 0.69, "charge": -0.91, "hydrogen_bonds_accepted": 1}]}], "barrier": {"at_25_C_kJ_per_mol": {"ωB97M-V": 52.6, "PBE0-D3(BJ)": 49.7, "r²SCAN-D4": 53.6, "LC-ωPBE-D3(BJ)": 53.0, "ωB97M-V in C-PCM": 44.5}, "range_over_the_methods_kJ_per_mol": 9.1, "that_range_as_percent_of_ωB97M-V's_barrier": 17, "by_ωB97M-V_it_runs": "from the reactants' complex to saddle 1", "its_parts_by_ωB97M-V_kJ_per_mol": {"energy_in_a_vacuum": 34.9, "the_continuum": 23.5, "zero_point_energy": -5.0, "thermal_enthalpy": -0.6, "minus_T_times_entropy": -0.2}, "the_same_rise_by_the_structures'_B3LYP-D4_kJ_per_mol": 52.7}, "rates": [{"celsius": 25, "barrier_by_ωB97M-V_kJ_per_mol": 52.6, "log10_of_the_rate_per_second_with_1_mol_per_L_of_etchant": {"ωB97M-V": 3.6, "PBE0-D3(BJ)": 4.1, "r²SCAN-D4": 3.4, "LC-ωPBE-D3(BJ)": 3.5, "ωB97M-V in C-PCM": 5.0}}, {"celsius": 80, "barrier_by_ωB97M-V_kJ_per_mol": 52.6, "log10_of_the_rate_per_second_with_1_mol_per_L_of_etchant": {"ωB97M-V": 5.1, "PBE0-D3(BJ)": 5.5, "r²SCAN-D4": 4.9, "LC-ωPBE-D3(BJ)": 5.0, "ωB97M-V in C-PCM": 6.3}}], "net_reaction": {"about": "That bond's reaction with the neutral reagent, between separate molecules in the continuum with no explicit water, each at 1 mol/L but for water, which is pure. The form of [OH][Ga]([OH])(<-[OH2])[NH][Ga](<-[OH2])([F])[F] that is used has NH₂(Ga)(Ga) and OH(Ga) in place of the named form's NH(Ga)(Ga) and OH₂(Ga), since none was found that is clearly lower by ωB97M-V. The form of [NH2][Ga]([OH])([OH])<-[OH2] that is used has NH₃(Ga) and OH(Ga) in place of the named form's NH₂(Ga) and OH₂(Ga), since none was found that is clearly lower by ωB97M-V. Against eight measured equilibria, ωB97M-V's net reactions are 28 kJ/mol (109%) too favourable for the four in which HF replaces a borate's OH, and 6 (47%) off on average for the rest.", "smiles": "O + [OH][Ga]([OH])(<-[OH2])[NH][Ga](<-[OH2])([F])[F] >> [NH2][Ga]([OH])([OH])<-[OH2] + [OH][Ga](<-[OH2])([F])[F]", "free_energy_at_25_C_kJ_per_mol": {"ωB97M-V": -3.0, "PBE0-D3(BJ)": 3.1, "r²SCAN-D4": -1.1, "LC-ωPBE-D3(BJ)": 0.4, "CCSD(T)": -5.3, "ωB97M-V in C-PCM": 2.5}, "energy_without_thermal_terms_by_ωB97M-V_kJ_per_mol": 23.9}, "starts_in_the_search": 11519, "series": ["MF₂(H₂O)–NHM(OH)₂(H₂O), in which what changes is the element M", "GaF₂(H₂O)–NHGa(OH)₂(H₂O) with each etchant"], "structures_ang": {"the separate cluster": ["O 2.055 1.283 -0.583", "Ga 1.309 -0.210 0.163", "O 2.299 -1.629 0.749", "O 0.281 0.423 1.727", "N -0.106 -0.817 -1.055", "Ga -1.832 0.097 -0.979", "O -2.027 0.752 0.743", "F -1.880 1.411 -2.228", "F -3.159 -1.073 -1.387", "H 2.783 1.637 -0.051", "H 3.164 -1.355 1.088", "H -0.265 -1.819 -0.893", "H 0.265 -0.198 2.475", "H 0.250 -0.750 -2.016", "H -2.440 1.628 0.788", "H -0.698 0.621 1.458"], "the reactants' complex": ["O -1.288 -0.419 1.583", "Ga -0.099 -1.651 0.876", "O -0.885 -3.330 0.960", "O 1.591 -1.558 1.677", "N 0.320 -1.395 -1.035", "Ga -0.003 0.321 -1.943", "O -0.553 1.916 -1.143", "F 0.557 0.437 -3.697", "F -1.785 -0.201 -2.443", "O 2.414 0.943 1.139", "O -3.340 -0.234 -0.222", "O 2.001 0.830 -1.447", "O -0.038 2.132 1.437", "H 2.277 1.674 -1.836", "H -1.353 -3.461 1.798", "H 2.174 0.011 1.398", "H -2.629 -0.284 0.464", "H -0.219 -2.100 -1.547", "H -1.514 1.999 -1.234", "H -0.311 2.995 1.781", "H 1.545 -1.718 2.631", "H 1.304 -1.653 -1.164", "H -2.839 -0.229 -1.067", "H 1.616 1.467 1.380", "H -0.891 0.473 1.654", "H 2.197 0.900 -0.456", "H -0.247 2.135 0.455"], "saddle 1": ["O 3.058 -0.333 0.112", "Ga 1.328 -0.205 0.780", "O 1.201 0.254 2.575", "O 0.647 1.394 -0.172", "N 0.216 -1.629 0.263", "Ga -1.620 -0.805 -1.888", "O -2.470 -0.509 -0.278", "F -2.884 -0.282 -3.128", "F -1.359 -2.559 -2.338", "O -0.118 0.205 -2.346", "O -1.161 1.258 3.355", "O 2.395 -1.005 -2.510", "O -1.752 1.935 0.754", "H 3.541 0.504 0.188", "H 1.905 0.863 2.845", "H 0.392 1.058 -1.093", "H -0.236 1.697 0.221", "H -0.095 -2.198 1.054", "H 0.684 -2.267 -0.383", "H -1.871 -0.935 0.361", "H -0.285 0.744 -3.135", "H -0.282 0.855 3.109", "H -1.686 0.526 3.712", "H 2.737 -0.773 -1.616", "H 1.491 -0.619 -2.512", "H -2.124 1.106 0.356", "H -1.649 1.722 1.714"], "the products' complex": ["O -1.839 -2.537 0.609", "Ga -0.066 -2.079 0.771", "O 0.973 -3.521 1.265", "O 0.302 -0.627 1.890", "N 0.606 -1.343 -0.964", "Ga -2.214 1.129 -0.359", "O -1.358 0.542 -1.891", "F -3.296 2.555 -0.712", "F -3.360 -0.215 0.175", "O 0.859 2.068 -2.536", "O -1.066 1.589 0.987", "O 2.669 0.452 1.145", "O 1.303 2.680 0.151", "H -2.401 -1.753 0.456", "H 0.607 -4.354 0.934", "H 0.154 -0.825 2.826", "H 0.406 2.371 0.439", "H 0.776 -2.082 -1.652", "H -1.972 0.227 -2.571", "H 1.487 -0.836 -0.835", "H 1.099 2.329 -1.616", "H -0.082 -0.679 -1.376", "H -0.620 0.789 1.361", "H 3.246 0.587 1.911", "H 1.843 0.038 1.509", "H 0.048 1.527 -2.404", "H 1.896 1.971 0.489"]}, "run_times": ["search by a learned potential (OrbMol-v2) plus a model of solvation (27 atoms): 785 s on 32 vCPUs (Intel Xeon).", "convergence of saddles, with the descents to their ends, by B3LYP-D4 in C-PCM water, in PySCF (27 atoms): 702 s on 16 vCPUs (AMD EPYC).", "relaxation of the lowest candidates by B3LYP-D4 in C-PCM water, in PySCF, 3 runs (27 atoms): 353 to 512 s each on 16 vCPUs (AMD EPYC).", "search by a learned potential (OrbMol-v2) plus a model of solvation, 10 runs (11 to 27 atoms): 32 to 728 s each on 16 vCPUs (AMD EPYC, Intel Xeon).", "vibrations by B3LYP-D4 in C-PCM water, in PySCF, 4 runs (27 atoms): 559 to 892 s each on 32 vCPUs (AMD EPYC, Intel Xeon).", "def2-TZVPD single points in PySCF, in four functionals in SMD water, and in ωB97M-V also in C-PCM and a vacuum, 4 runs (27 atoms): 723 to 1,170 s each on 8 vCPUs (AMD EPYC).", "relaxation of the lowest candidates by B3LYP-D4 in C-PCM water, in PySCF (16 atoms): 359 s on 8 vCPUs (AMD EPYC).", "vibrations by B3LYP-D4 in C-PCM water, in PySCF (16 atoms): 305 s on 16 vCPUs (AMD EPYC).", "relaxation of the lowest candidates by B3LYP-D4 in C-PCM water, in PySCF, 5 runs (3 to 11 atoms): 17 to 157 s each on 4 vCPUs (AMD EPYC, Intel Xeon).", "vibrations by B3LYP-D4 in C-PCM water, in PySCF, 4 runs (3 to 11 atoms): 7 to 186 s each on 4 vCPUs (AMD EPYC).", "search by a learned potential (OrbMol-v2) plus a model of solvation, 2 runs (3 to 8 atoms): 10 to 167 s each on 4 vCPUs (AMD EPYC).", "def2-TZVPD single points in PySCF, in four functionals in SMD water, and in ωB97M-V also in C-PCM and a vacuum, 5 runs (3 to 16 atoms): 18 to 616 s each on 4 vCPUs (AMD EPYC)."]}